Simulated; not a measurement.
{"formula": "CaLaFeO4", "space_group": "C222_1", "property": "phonon spectrum", "method": {"name": "harmonic phonons by finite displacements in r²SCAN+U", "program": "Our DFT code for the forces and phonopy 4.13 for the interpolation, with our own scripts for the force constants and sums", "known_error": "In our tests of r²SCAN, 11 of 136 crystals with a measured structure had an imaginary mode, and in 7 crystals whose lowest mode was at 20i to 73i cm⁻¹, VASP's lay within 9 cm⁻¹ of it."}, "notes": ["The force constants are from frozen waves at 6 distinct wavevectors, on a superlattice that is at least 10 Å across.", "The LO–TO splitting is from Born charges and ε∞ found by perturbation theory in our DFT code with PBEsol+U, on the crystal as relaxed in PBEsol+U, with a U of 3.5 eV on Fe, so the longitudinal modes and the highest frequency are less sure than the rest.", "The zone's boundary is listed only where a wave doubles the cell.", "The dispersion's lines are in the reciprocal axes of the conventional cell, and run from Γ up to the wave that doubles the primitive cell. A point with * is interpolated, which is least sure for the lowest branches, and can make a real mode imaginary. At ζ = 0 the longitudinal modes have their shift for that direction.", "A negative frequency is an imaginary one.", "Wavevectors q are in the reciprocal axes of the conventional cell. After ≡ comes the shortest equivalent one.", "The remaining notes are on the crystal's structure and ground state.", "In our tests on oxides, the gap in r²SCAN with a U missed measured ones by 0.5 eV on average, and was about as often too wide as too narrow.", "r²SCAN+U can choose the wrong magnetic order, or give one to a crystal that really has none."], "caution": "Some of these results are doubtful; see the notes after them.", "structure": {"cell": {"a": 5.417, "b": 12.479, "c": 5.417}, "sites": [["Ca", "4b", 0, 0.1033, 0.25], ["La", "4b", 0, 0.3913, 0.25], ["Fe", "4b", 0, 0.7544, 0.25], ["O", "4b", 0, 0.5784, 0.25], ["O", "4b", 0, 0.9196, 0.25], ["O", "8c", 0.2149, 0.2438, 0.4641]], "relaxed_in": "r²SCAN+U (U = 2.5 eV on Fe)", "starting_structure": "a calculated one from the Materials Project"}, "values": {"has_imaginary_modes": true, "most_imaginary_frequency_cm-1": -103, "most_imaginary_at": "Γ", "highest_frequency_cm-1": 750, "optical_frequencies_at_gamma_cm-1": [-103, 32, 48, 64, 73, 86, 106, 112, 138, 156, 172, 180, 185, 203, 219, 230, 237, 243, 247, 248, 258, 267, 272, 309, 316, 329, 357, 373, 396, 406, 412, 423, 482, 500, 522, 542, 645, 646, 748], "frequencies_at_zone_boundary_cm-1": {"q = (1, 0, 0) ≡ (0, 1, 0)": [-102, -15, 28, 63, 65, 75, 77, 79, 131, 134, 135, 150, 156, 176, 176, 180, 180, 196, 198, 241, 242, 248, 254, 267, 277, 296, 318, 327, 356, 373, 392, 394, 408, 432, 457, 488, 531, 542, 605, 645, 646, 748], "q = (1, 0, 1/2) ≡ (0, 1, 1/2)": [-46, -46, 47, 47, 81, 81, 122, 122, 132, 132, 145, 145, 176, 176, 191, 191, 214, 214, 226, 226, 241, 241, 284, 284, 313, 313, 334, 334, 348, 348, 381, 381, 430, 430, 470, 470, 501, 501, 595, 595, 743, 743], "q = (1/2, 1/2, 0)": [-37, 51, 57, 64, 75, 81, 100, 114, 124, 128, 149, 150, 172, 174, 180, 184, 210, 218, 224, 225, 267, 271, 276, 277, 310, 311, 325, 335, 340, 356, 361, 374, 419, 426, 470, 479, 501, 512, 594, 594, 742, 743], "q = (1/2, 1/2, 1/2)": [56, 56, 76, 76, 100, 100, 120, 120, 131, 131, 155, 155, 178, 178, 221, 221, 227, 227, 240, 240, 256, 256, 265, 265, 314, 314, 336, 336, 342, 342, 392, 392, 417, 417, 470, 470, 508, 508, 634, 634, 698, 698], "q = (0, 0, 1/2)": [62, 62, 67, 67, 75, 75, 100, 100, 117, 117, 138, 138, 162, 162, 180, 180, 231, 231, 237, 237, 256, 256, 300, 300, 310, 310, 319, 319, 338, 338, 353, 353, 427, 427, 476, 476, 505, 505, 594, 594, 744, 744]}, "dispersion_cm-1": {"(ζ, 0, 0)": {"ζ = 0": [-103, 0, 0, 0, 32, 49, 68, 73, 91, 112, 138, 156, 172, 180, 185, 196, 203, 219, 230, 237, 243, 248, 251, 258, 267, 284, 309, 316, 357, 371, 396, 405, 412, 423, 449, 482, 500, 522, 542, 645, 713, 748], "ζ = 1/2*": [-46, 44, 62, 67, 72, 89, 90, 114, 122, 140, 149, 151, 169, 171, 180, 182, 204, 220, 234, 245, 247, 263, 278, 298, 306, 312, 315, 336, 343, 343, 357, 388, 412, 429, 475, 476, 500, 511, 594, 594, 743, 743], "ζ = 1": [-102, -15, 28, 63, 65, 75, 77, 79, 131, 134, 135, 150, 156, 176, 176, 180, 180, 196, 198, 241, 242, 248, 254, 267, 277, 296, 318, 327, 356, 373, 392, 394, 408, 432, 457, 488, 531, 542, 605, 645, 646, 748]}, "(0, ζ, 0)": {"ζ = 0": [-103, 0, 0, 0, 32, 48, 64, 73, 86, 106, 112, 138, 156, 172, 180, 185, 203, 219, 237, 239, 243, 247, 248, 267, 272, 309, 316, 329, 357, 373, 396, 406, 409, 423, 453, 500, 513, 542, 596, 645, 646, 748], "ζ = 1/2*": [-76, -72, 37, 48, 53, 66, 74, 84, 85, 115, 121, 146, 165, 174, 174, 180, 194, 202, 211, 245, 248, 250, 261, 263, 273, 300, 319, 325, 361, 368, 397, 405, 407, 423, 458, 490, 525, 542, 601, 645, 646, 748], "ζ = 1": [-102, -15, 28, 63, 65, 75, 77, 79, 131, 134, 135, 150, 156, 176, 176, 180, 180, 196, 198, 241, 242, 248, 254, 267, 277, 296, 318, 327, 356, 373, 392, 394, 408, 432, 457, 488, 531, 542, 605, 645, 646, 748]}, "(0, 0, ζ)": {"ζ = 0": [-102, 0, 0, 0, 45, 48, 64, 74, 86, 106, 138, 156, 166, 180, 185, 203, 208, 219, 230, 241, 243, 247, 248, 258, 267, 272, 309, 329, 353, 373, 396, 406, 412, 423, 446, 482, 500, 522, 542, 646, 714, 748], "ζ = 1/4*": [-42, 49, 53, 57, 63, 69, 72, 90, 94, 112, 128, 142, 158, 179, 180, 214, 214, 230, 233, 235, 240, 246, 260, 285, 286, 290, 320, 327, 337, 359, 376, 387, 417, 429, 462, 483, 494, 518, 558, 630, 726, 749], "ζ = 1/2": [62, 62, 67, 67, 75, 75, 100, 100, 117, 117, 138, 138, 162, 162, 180, 180, 231, 231, 237, 237, 256, 256, 300, 300, 310, 310, 319, 319, 338, 338, 353, 353, 427, 427, 476, 476, 505, 505, 594, 594, 744, 744]}}, "density_of_states": {"bin_width_cm-1": 40, "percent_of_modes": [1, 10, 7, 9, 9, 9, 9, 7, 8, 6, 5, 4, 5, 1, 2, 2, 0, 2, 3], "percent_imaginary": 1.6}, "mean_frequency_cm-1": null, "zero_point_energy_meV_per_atom": null, "vibrational_entropy_J_per_K_mol_atoms": null, "isochoric_heat_capacity_J_per_K_mol_atoms": null}, "ground_state": {"method": "r²SCAN+U", "program": "our DFT code", "energy_above_hull_meV_per_atom": 66, "magnetic_order": "antiferromagnetic"}, "notes_on_the_results": {"notes": ["There are imaginary modes at 4 of the 6 wavevectors that were calculated. The lowest calculated mode is 103i cm⁻¹ at Γ. It has 75% of its kinetic energy on O and 19% on Ca. O moves furthest. So the crystal would distort at 0 K, unless zero-point motion prevents it. Heat can make such a structure stable, which harmonic phonons can't show.", "The optical frequencies at Γ are without the shift of the longitudinal modes, which takes none above the highest.", "The sums over the modes don't count as values, since they need every mode to be real. With every imaginary mode, which is 1.6% of all, taken as a real one of the same size, the sums over the zone give a mean frequency of 286 cm⁻¹, a zero-point energy of 53.1 meV per atom, and at 298 K an entropy of 25.3 and a heat capacity of 20.7 J/(K·mol of atoms).", "The forces are those of its calculated antiferromagnetic order at 0 K."]}, "run_times": {"this_property": ["Our DFT code, r²SCAN+U single point, 104 runs (spin-polarised): from 22 s (14 atoms, 128 k-points) to 2.0 min (28 atoms, 64 k-points) on 16 vCPUs (Intel Xeon), summing to 94 min.", "Our DFT code, PBEsol+U single point (14 atoms, 75 k-points, spin-polarised): 29 s on 4 vCPUs (Intel Xeon).", "Our DFT code, PBEsol+U single point (14 atoms, 200 k-points, spin-polarised): 20 s on 16 vCPUs (Intel Xeon).", "Our DFT code, PBEsol+U relaxation (14 atoms, 75 k-points, spin-polarised, 7 steps): 18 s on 16 vCPUs (Intel Xeon).", "Our DFT code, PBEsol+U single point with band energies, 2 runs (14 atoms, 200 k-points, spin-polarised): 18 s (bands at 33 k-points) and 31 s (bands at 96 k-points) on 16 vCPUs (Intel Xeon).", "Our DFT code, PBEsol+U DFPT permittivity and Born charges with their ground state (14 atoms, 96 k-points, further k-points of its own for the field's response, spin-polarised): 55 s on 16 vCPUs (Intel Xeon).", "phonopy, phonon spectrum and thermal properties from given force constants (14 atoms): 12 s on 4 vCPUs (Intel Xeon).", "phonopy, phonon density of states from given force constants (14 atoms): 6 s on 4 vCPUs (Intel Xeon).", "phonopy, phonon dispersion from given force constants (14 atoms): 2 s on 4 vCPUs (Intel Xeon).", "Together these used 26 vCPU-hours."]}}